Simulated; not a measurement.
{"formula": "ScSi", "space_group": "Cmcm", "property": "Raman spectrum", "method": {"name": "harmonic modes at Γ, from force constants by perturbation theory in r²SCAN", "program": "The DFT code, with our own scripts for the modes and their symmetries", "known_error": "In our tests on 8 metals, half of 23 measured Raman lines were met within 2.1%, but three were 13 to 15% off."}, "notes": ["The lines' areas aren't calculated.", "The k-points can move a metal's low modes far: in our tests a denser mesh raised one by half in one metal, and made a large imaginary one real in another."], "caution": "Some of these results are doubtful; see the notes after them.", "structure": {"cell": {"a": 3.992, "b": 9.892, "c": 3.663}, "sites": [["Sc", "4c", 0, 0.139, 0.25], ["Si", "4c", 0, 0.4193, 0.25]], "relaxed_in": "r²SCAN", "starting_structure": "a calculated one from the Materials Project"}, "values": {"lines_allowed_by_symmetry": 6, "strongest_line_cm-1": null, "strongest_line_percent_of_area": null, "strongest_line_efficiency_1e-9_per_cm_per_sr": null, "total_efficiency_1e-9_per_cm_per_sr": null, "lines": [{"frequency_cm-1": 195, "symmetry": "B1g", "kinetic_energy_and_motion": "Sc 61%, Si 39%"}, {"frequency_cm-1": 214, "symmetry": "B3g", "kinetic_energy_and_motion": "Sc 95%"}, {"frequency_cm-1": 222, "symmetry": "Ag", "kinetic_energy_and_motion": "Sc 94%"}, {"frequency_cm-1": 327, "symmetry": "B1g", "kinetic_energy_and_motion": "Si 61%, Sc 39%"}, {"frequency_cm-1": 383, "symmetry": "Ag", "kinetic_energy_and_motion": "Si 94%; stretches Si–Si"}, {"frequency_cm-1": 393, "symmetry": "B3g", "kinetic_energy_and_motion": "Si 95%; stretches Si–Si"}], "optical_modes_by_where_symmetry_allows_them": {"Raman": "2Ag + 2B1g + 2B3g", "infrared": "B1u + B2u + B3u"}}, "ground_state": {"method": "r²SCAN", "program": "dft", "energy_above_hull_meV_per_atom": 0, "magnetic_order": "none"}, "notes_on_the_results": {"notes": ["In r²SCAN the crystal has no gap, so any laser would be in resonance.", "A separate calculation of its harmonic spectrum, by frozen waves, found no imaginary mode at its own wavevectors."]}, "run_times": {"this_property": ["r²SCAN DFPT Γ-point phonons with their ground state (4 atoms, 2,880 k-points): 3.4 min on 16 vCPUs (AMD EPYC)."]}}